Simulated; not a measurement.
{"formula": "AgSnF5", "space_group": "C2/c", "property": "dielectric response", "method": {"name": "r²SCAN perturbation theory, at 0 K", "program": "dft", "known_error": "In our tests against measurements, in r²SCAN, electronic permittivities under 5, in transition metals' compounds, were typically 10% off (4 crystals), and static ones under 20 were 4% off (85, mostly measured at room temperature)."}, "notes": ["The indices and the reflectance, at normal incidence, hold well below the gap and above the vibrations, and the polarisability is by Clausius and Mossotti's relation. A single permittivity is a mean over directions, and the single index and the reflectance follow from the mean electronic permittivity. The principal indices are listed lowest first, and the birefringence is their spread.", "Tensors have x along a and y in the plane of a and b, and a Born tensor is that of the atom at its site's listed position, with a row for each direction of the field. An element's sites are numbered in the structure's order.", "The listed frequencies are harmonic, at Γ and transverse, with each degenerate set given once, and a negative one is imaginary. Stability away from Γ wasn't calculated.", "The values leave out spin–orbit coupling.", "The remaining notes are on the crystal's structure and ground state.", "r²SCAN puts Cu's and Ag's filled d levels too high, so such a compound's gap is typically 1 to 2 eV too narrow, and can close."], "caution": "Some of these results are doubtful; see the notes after them.", "structure": {"cell": {"a": 9.198, "b": 6.723, "c": 8.168, "beta": 113.83}, "sites": [["Ag", "4e", 0, 0.4852, 0.25], ["Sn", "4a", 0, 0, 0], ["F", "4e", 0, 0.0305, 0.25], ["F", "8f", 0.0453, 0.2842, 1.003], ["F", "8f", 0.2248, 0.0605, 0.6089]], "relaxed_in": "r²SCAN", "starting_structure": "a calculated one from the Alexandria database"}, "values": {"static_permittivity": 6.12, "electronic_permittivity": 2.35, "ionic_permittivity": 3.76, "refractive_index": 1.53, "principal_refractive_indices": [1.511, 1.519, 1.569], "birefringence": 0.057, "reflectance_below_the_gap": 0.044, "electronic_polarisability_Å3_per_formula_unit": 8.56, "static_permittivity_tensor": [[5.17, 0, -1.3], [0, 6.41, 0], [-1.3, 0, 6.76]], "electronic_permittivity_tensor": [[2.41, 0, 0.08], [0, 2.31, 0], [0.08, 0, 2.33]], "born_charges_e": [{"site": "Ag", "mean": 1.34, "tensor": [[1.38, 0, 0.02], [0, 1.2, 0], [0.03, 0, 1.43]]}, {"site": "Sn", "mean": 3.83, "tensor": [[3.65, -0.18, -0.19], [0.06, 3.82, 0.13], [-0.2, 0.05, 4.03]]}, {"site": "F1", "mean": -1.22, "tensor": [[-0.88, 0, 0.61], [0, -0.79, 0], [0.61, 0, -2.01]]}, {"site": "F2", "mean": -1.02, "tensor": [[-0.73, -0.1, 0.12], [-0.08, -1.42, 0.01], [0.11, 0.03, -0.92]]}, {"site": "F3", "mean": -0.95, "tensor": [[-1.34, -0.11, -0.34], [-0.05, -0.69, -0.02], [-0.34, -0.06, -0.81]]}], "infrared_active_frequencies_cm-1": [60, 73, 76, 91, 124, 125, 135, 147, 158, 188, 198, 213, 213, 228, 231, 303, 525, 559, 563, 606, 606], "permittivity_that_each_adds": [0.38, 0.02, 0.98, 0.0, 0.0, 0.29, 0.22, 0.01, 0.12, 0.84, 0.0, 0.15, 0.01, 0.22, 0.1, 0.01, 0.15, 0.01, 0.13, 0.12, 0.01], "other_optical_frequencies_cm-1": [-23, 36, 37, 68, 89, 99, 124, 143, 171, 224, 235, 237, 247, 475, 488, 503, 580, 607], "highest_polar_longitudinal_frequency_cm-1": 652}, "ground_state": {"method": "r²SCAN", "program": "dft", "energy_above_hull_meV_per_atom": 2, "magnetic_order": "none"}, "notes_on_the_results": {"notes": ["Of the 3.76 that the ions add to the mean permittivity, 0.98 comes from the vibration at 76 cm⁻¹ (kinetic energy 62% Ag, 25% F and 13% Sn), 0.84 from that at 188 cm⁻¹ (81% F and 15% Sn) and 0.38 from that at 60 cm⁻¹ (50% Ag, 29% F and 20% Sn).", "The lowest optical vibration's kinetic energy is 98% F, and the highest one's 100% F.", "The lowest frequency is too near zero to tell whether the crystal would distort, since for such a vibration a real one under 29 cm⁻¹ can't be told from an imaginary one.", "By site, the lowest vibration's kinetic energy is 55% F3, 29% F1 and 13% F2.", "The structure's symmetry forbids piezoelectricity."]}, "run_times": {"this_property": ["r²SCAN DFPT Γ-point phonons, permittivity and Born charges with their ground state (14 atoms, 75 k-points, further k-points of its own for the field's response): 2.8 min on 4 vCPUs (Intel Xeon 6975P-C)."]}}